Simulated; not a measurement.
{"formula": "Ta4FeB", "space_group": "P4/mcc", "property": "electric field gradients and quadrupole couplings", "method": {"name": "r²SCAN", "program": "dft", "known_error": "In our tests on 74 crystals, none a known magnet or with a U, 83 quadrupole couplings lay typically 10% from the measured ones, but small ones can be far off, and in four salts with nearly degenerate d orbitals Fe's Mössbauer splittings were mostly 1.6 to 3 times too large."}, "notes": ["The gradients are for atoms at rest. Vzz is the tensor's principal value of largest size. A coupling is the size of eQVzz/h, for the isotope's tabulated quadrupole moment Q (Stone, IAEA, INDC(NDS)-0833, 2021).", "Spin–orbit coupling is left out, which can move the gradients at and beside Ta. In our tests it moved some heavy elements' by next to nothing, and Bi's in Bi₂Se₃ by over half.", "The gradients are those of the magnetic state, whose order, uneven filling of the orbitals or slight distortion can give a site a gradient or an asymmetry that the structure's symmetry forbids. Where it makes a site's atoms differ, the largest is given. An NQR line leaves out the hyperfine field of that order, which would split it.", "The remaining notes are on the crystal's structure and ground state.", "r²SCAN puts the magnetic metals Cr, Fe and Co too low in energy beside many of their compounds, so one that has been made can seem unstable, most of all where that element is among its competing phases.", "r²SCAN can give a metal moments that are too large, or that the real one lacks, and can choose the wrong order."], "caution": "Some of these results are doubtful; see the notes after them.", "structure": {"cell": {"a": 5.993, "c": 4.913}, "sites": [["Ta", "8m", 0.1744, 0.3491, 0], ["Fe", "2a", 0, 0, 0.25], ["B", "2c", 0.5, 0.5, 0.25]], "relaxed_in": "r²SCAN", "starting_structure": "a guess, made by putting other elements into a structure that a learned potential had relaxed, and scaling its cell"}, "values": {"sites": {"Ta": {"Vzz_1e21_V_per_m2": 11.1, "asymmetry": 0.39, "isotope": "181Ta", "quadrupole_coupling_size_MHz": 853, "highest_NQR_line_MHz": 180}, "Fe": {"Vzz_1e21_V_per_m2": null}, "B": {"Vzz_1e21_V_per_m2": 1.2, "asymmetry": 0.0, "Vzz_axis": "along c (towards a neighbouring B)", "isotope": "11B", "quadrupole_coupling_size_MHz": 1.18, "highest_NQR_line_MHz": 0.59}}}, "ground_state": {"method": "r²SCAN", "program": "dft", "energy_above_hull_meV_per_atom": 86, "magnetic_order": "antiferromagnetic"}, "notes_on_the_results": {"notes": ["In 10²¹ V/m², Vzz comes out as −0.4 (asymmetry 0.00) at Fe. That isn't given as a value, since it changes much with the k-points.", "By Löwdin's projections, B's p orbital along the axis of Vzz holds 0.76 electrons, and the two across it 1.01 each on average. These counts move charge from anions to cations, so they compare only between sites with like neighbours, and to about 0.03 electron. In our tests such counts followed large changes of a gradient, but not always those of about 10%.", "At Ta, a coarser mesh of k-points may change the gradient by up to a quarter, or by 0.04 × 10²¹ V/m² where it is small."]}, "run_times": {"this_property": ["r²SCAN single point with electric field gradients, 2 runs (24 atoms, spin-polarised): 35 s (250 k-points) and 37 s (576 k-points) on 16 vCPUs (AMD EPYC).", "r²SCAN single point (24 atoms, 250 k-points, spin-polarised): 42 s on 16 vCPUs (AMD EPYC).", "Together these used 30 vCPU-minutes."]}}